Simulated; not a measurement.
{"material": "amorphous Si₄₀Al₂₅Ge₂₂B₁₃ oxide", "nominal_atomic_percent": {"Al": 8.9, "B": 4.63, "Ge": 7.83, "O": 64.41, "Si": 14.23}, "how_its_cells_were_made": "The learned potential PET-MAD-S 1.6 cooled 6 melts of about 102 atoms (starting temperature 4100 to 4400 K) at 110 to 120 K/ps, with its pressure corrected to DFT's, to 45% of their starting temperature, and then to 300 K in a few ps. VASP, in r²SCAN+rVV10 without spin, then relaxed each glass's atoms and volume at 0 K. Springs kept the hot anions from pairing. So fast a quench leaves more disorder than a real glass has, and the composition may really crystallise or unmix.", "caution": "Some of these results are doubtful; see the notes after them.", "cell": "Number 6 of 6. One cell's values scatter about the glass's.", "atoms_in_the_cell": {"Al": 9, "B": 5, "Ge": 8, "O": 65, "Si": 14}, "structure": {"method": "A learned potential's quench, last relaxed in r²SCAN+rVV10 by our DFT code.", "cubic_cell_side_angstrom": 11.267, "positions_angstrom": {"Al": [[9.68, 10.63, 2.22], [7.89, 2.68, 6.95], [6.55, 1.89, 0.86], [5.38, 5.13, 5.14], [2.29, 7.52, 4.59], [2.15, 2.41, 7.01], [8.77, 2.46, 2.61], [10.59, 0.44, 6.99], [10.62, 7.46, 3.25]], "B": [[2.39, 0.78, 1.22], [8.56, 6.01, 0.99], [8.13, 8.46, 0.9], [1.74, 11.02, 6.37], [2.04, 4.65, 5.1]], "Ge": [[4.27, 6.72, 0.71], [5.93, 8.55, 2.52], [8.54, 0.57, 5.09], [11.04, 9.42, 4.99], [7.7, 7.61, 8.26], [5.99, 2.3, 4.14], [3.66, 9.16, 6.73], [2.68, 9.5, 2.03]], "O": [[6.41, 2.62, 7.88], [4.3, 7.66, 10.54], [5.08, 5.26, 0.2], [7.42, 2.14, 5.26], [1.55, 1.84, 1.1], [1.91, 5.59, 8.89], [9.47, 6.41, 3.95], [0.56, 7.83, 4.47], [1.3, 10.26, 5.33], [10.5, 2.64, 2.38], [6.08, 0.26, 0.66], [2.39, 5.7, 4.5], [7.76, 5.79, 2.09], [4.24, 3.98, 9.05], [7.13, 5.69, 4.76], [2.63, 7.93, 6.21], [10.17, 8.62, 6.27], [4.25, 9.57, 1.2], [8.74, 7.27, 0.5], [8.55, 3.84, 3.65], [5.42, 2.75, 11.16], [7.26, 10.69, 5.3], [8.84, 9.54, 1.21], [4.84, 10.22, 10.03], [3.86, 2.33, 7.05], [5.63, 10.15, 3.19], [9.06, 1.31, 6.85], [10.7, 2.69, 11.1], [8.84, 4.11, 7.06], [1.74, 3.59, 5.71], [2.83, 3.93, 10.9], [4.36, 8.48, 8.13], [9.26, 4.96, 0.43], [1.68, 3.02, 8.55], [2.98, 8.6, 3.44], [10.67, 0.32, 1.21], [10.16, 11.07, 5.37], [2.59, 6.38, 1.03], [3.43, 0.62, 0.33], [1.07, 0.99, 6.68], [0.14, 6.77, 1.92], [5.07, 6.86, 5.17], [2.19, 11.16, 2.26], [5.17, 4.63, 6.75], [5.08, 3.75, 4.15], [10.9, 10.39, 8.04], [6.61, 8.34, 9.37], [2.82, 10.7, 7.1], [6.76, 8.48, 1.0], [7.9, 5.95, 8.71], [8.79, 3.62, 9.56], [5.08, 0.9, 4.62], [4.96, 9.68, 5.7], [0.5, 6.83, 10.67], [8.85, 0.7, 3.3], [6.77, 2.16, 2.6], [10.54, 5.47, 8.69], [1.53, 8.79, 0.91], [0.44, 7.82, 8.28], [4.92, 7.13, 2.28], [7.27, 7.75, 6.56], [8.25, 2.51, 0.73], [7.05, 8.14, 3.87], [10.28, 9.33, 3.36], [9.16, 8.45, 8.64]], "Si": [[5.73, 10.66, 4.71], [4.7, 10.85, 0.24], [4.99, 3.31, 7.62], [5.05, 8.69, 9.55], [4.48, 3.94, 10.79], [9.06, 4.83, 8.48], [0.51, 6.44, 9.12], [9.28, 3.46, 11.09], [6.63, 7.29, 5.16], [11.2, 1.84, 1.17], [1.19, 7.19, 0.81], [8.31, 5.39, 3.58], [10.51, 8.83, 7.84], [2.46, 4.14, 9.33]]}}, "density": {"method": "The volume that VASP's r²SCAN+rVV10 gave after the learned potential's quench.", "known_error": "It was 4% from the measured density (root mean square) in 45 oxide glasses and dense films.", "g_per_cm3": 2.68}, "thermal_conductivity": {"method": "Calculated by the harmonic theory of Allen and Feldman, in r²SCAN+rVV10 without spin, by our plane-wave PAW DFT code. That relaxed the cell's atoms again at its volume, to 0.003 eV/Å, and found its force constants by perturbation theory, at 500 eV and Γ. They were interpolated to 4×4×4 wavevectors, with the long-ranged forces of the Born charges. A mode's diffusivity sums its couplings to the others by the heat flux, and we gave that sum's delta function a Gaussian's standard deviation of 1.5 meV, which is four spacings of the lower half of the modes. The modes have Bose–Einstein statistics, and the structure is frozen at every temperature. Anharmonicity, the long free paths of sound waves, any electrons' heat and a film's interfaces are left out.", "known_error": "It usually reads low, and it failed its check on films. For about 55 bulk oxide glasses at room temperature, it gave a median 0.8 of the measured value, and 0.65 to 1.1 for eight in ten. About a quarter of those were measured as diffusivities, which we multiplied by our own heat capacities. For 19 oxide and nitride films the median was 0.8 too, but that range was 0.5 to 1.6, and it predicted the changes between one laboratory's films no better than assuming none. In–Zn and In–Ga–Zn oxides read 0.45 to 0.75, and no oxide of Hf or Zr could be checked. Other temperatures are nearly unchecked, and the cold values can be much lower still, as Si₃N₄'s was at 100 K.", "at_300_k_w_per_m_k": 0.696, "along_x_y_and_z_at_300_k_w_per_m_k": [0.679, 0.781, 0.627], "by_temperature_w_per_m_k": {"100 K": 0.376, "150 K": 0.504, "200 K": 0.59, "250 K": 0.651, "300 K": 0.696, "400 K": 0.756, "500 K": 0.792, "600 K": 0.816}}, "dielectric_response": {"method": "Perturbation theory in r²SCAN+rVV10 by our DFT code, on a shifted 2×2×2 mesh, with the ions' part from the harmonic modes at Γ. One soft mode can dominate that part in a cell.", "known_error": "These weren't themselves checked against measurements. In 356 oxide cells both constants were a median 2% above those of a method in VASP, whose static constant erred by about 25% against measured oxides. That one was 1.6 to 1.8 times too high for five of nine films with much La or Zr, and only 0.4 to 0.6 of the four highest measured constants, those of Nb₂O₅, SrTa₂O₆, LaLuO₃ and a bismuth borate.", "electronic_dielectric_constant": 2.36, "static_dielectric_constant": 4.77, "mean_born_charges_e": {"Al": 2.69, "B": 2.1, "Ge": 3.25, "O": -1.62, "Si": 3.18}}, "notes_on_the_results": {"caution": ["In this cell, as last relaxed in r²SCAN+rVV10 by our DFT code, boron has only two neighbours within 2 Å at 1 of 5 sites. The learned potential's fast quench often leaves such atoms, which a real glass needn't have. In r²SCAN+rVV10, cells with them typically have a harmonic mode at 1,800 to 2,100 cm⁻¹, which cells without them lack."]}, "run_times": ["r²SCAN+rVV10 relaxation, perturbation theory with a field and Allen–Feldman sums in our DFT code (101 atoms): 654 s on 16 vCPUs (AMD EPYC)."]}